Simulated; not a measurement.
{"film": "amorphous In–Ga–Zn oxide (In:Ga:Zn = 2:1:3)", "defect": "one added H", "method": "Plane-wave PAW DFT in VASP 6.6.1, with the potentials In_d, Ga_d_GW, Zn, O and H, at 450 eV, in a periodic amorphous cell of about 72 metal atoms, made self-consistent at the one k-point (¼, ¼, ¼). Each run begins with a rough one in PBEsol, which in a charged cell gives a BRMIX warning, as it starts from neutral atoms. Every run is a single point at a structure that r²SCAN relaxed in our DFT code, in a cell that a learned potential had quenched. A defect's structure is a minimum from a search about one site. It needn't be the lowest there, nor its charge the stable one. The cell has one defect for about 100 O, and a uniform background cancels any charge. Its O are matched to the perfect film's by the least movement, which also names any vacant site, and a distance from the defect is from the nearest of that site and its H. r²SCAN and LAK are meta-GGAs, and HSE06 is a screened hybrid. A quadrupole coupling, as NMR sees it, is C_Q = eQV_zz/h, where V_zz is the largest principal value in size of the electric field gradient at the nucleus, with the atoms at rest and no spin. η is that tensor's asymmetry, from 0 to 1, and near 1 the sign of C_Q means little. Q is 2.85783 for ²H, −25.58 for ¹⁷O, 772 for ¹¹⁵In, 107 for ⁷¹Ga and 122 for ⁶⁷Zn, in mb (Pyykkö, Mol. Phys. 116, 1328, 2018), the last good to 8%. The cores are frozen, so their polarisation is left out. The atoms described are any H, any hydroxyl's O, the nearest metal to any H on metal and, where electrons are trapped, the nearby metal or pair of metals whose spheres gain most s electrons in r²SCAN. Beside an H, those must also match the metals that hold the electrons in our DFT code. If that leaves no O or no metal, the most changed one is added, which is that within 4 Å whose 1s level the defect moves most, up or down. In, Ga and Zn count as bonded to O within 2.65, 2.35 and 2.5 Å, and to H within 2.45, 2.2 and 2.25, and H to O within 1.3.", "film's_making": "The film is modelled by 7 cubic, periodic and stoichiometric cells of 162 atoms, with no surface and no hydrogen of their own. A learned potential cooled each from a melt, at 10 K/ps from 1,900 to 700 K, at no pressure. 3 more of this film's cells were dropped for beginning to crystallise. r²SCAN relaxed the cells to zero pressure, though a cube keeps a shear stress of about 1 GPa, and aged them: it put a vacancy (neutral, and +2) or a proton at each O, or a hydride beside each metal atom, relaxed, undid that and relaxed again, and kept any form that was over 0.04 eV lower with no O–O or metal–metal bond. A wider search can still find lower ones. A sputtered or ALD film isn't made so, and its structure may differ.", "known_errors": "Against PySCF's r²SCAN with all electrons in 11 small molecules, the gradients at In, Ga and Zn were on average 10 to 12% too small with the usual potentials, and 2 to 4% with semicore ones, which free the next s and p shells. With either they were about 4% too small at O, and 3% too large at H. In four cells of amorphous InGaZnO₄, semicore potentials raised In's by 10%, Ga's by 9% and Zn's by 4%. No value here is corrected for that. In five defects' cells with the usual potentials, a cutoff of 600 eV or four k-points moved an element's in r²SCAN by under 1% on average. No larger cell was tried, and no second code has repeated a film.", "lab_check": "Against seven measured couplings of Zn, Ga and O in crystalline oxides and hydroxides, r²SCAN's median miss was 20%, which misses our bar of 15%, LAK's 20% and HSE06's 18%. r²SCAN's were 20 to 26% too small at three Ga, 43% at the one Zn, and up to 17% too large at three O. With semicore potentials, which we tried afterwards, its median miss was 18%. We found none at In or H, or in a film.", "series": "Quadrupole couplings: added H atoms in amorphous In–Ga–Zn oxide (In:Ga:Zn = 2:1:3)", "cell": {"name": "cell 6, site 148", "atoms_with_no_defect": "In24 Ga12 Zn36 O90", "side_Å": 12.56, "film's_density_g/cm³": 6.06}, "charge": "−1", "hydrogen_is": "a hydroxyl", "atoms_within_4_Å_of_the_defect_or_described_below,_by_their_numbers_in_this_cell,_xyz_in_Å": "H 162: 0.00 0.00 0.00; O 84: -0.59 -0.33 -0.74; O 126: 0.93 0.52 1.21; Zn 57: 0.77 -0.80 -2.30; Zn 68: 0.18 2.32 1.05; O 103: 2.02 -1.45 -0.79; In 21: -0.11 -0.71 2.53; O 133: -2.06 -0.23 1.77; In 6: -1.17 1.40 -2.07; In 3: -2.60 -1.10 -0.09; O 130: -0.40 2.78 -0.80; In 1: 2.92 -0.08 0.70; O 113: 0.39 -2.59 1.66; Ga 31: 1.14 -2.90 -0.01; O 148: 0.80 1.10 -2.97; O 112: -3.07 0.61 -1.45; Zn 54: -2.72 1.59 1.76; O 90: 3.11 1.81 -0.18; O 106: -1.47 3.08 1.80; O 97: -0.27 -3.83 -0.75; In 2: 2.71 1.79 -2.25; In 16: -1.38 -1.99 -3.13", "about_this_form": ["In r²SCAN this form's highest filled level lies over the conduction edge or within 0.3 eV of it, so in a larger cell the band may take its electrons.", "Its H is bonded as at charge +1, and metals nearby trap the two further electrons. Except in Ga-rich films with no In, such forms nearly always lie over their site's form at +1 in HSE06, even with the Fermi level at the conduction edge.", "The film doesn't go back once this defect is undone, so its changes include a lasting rearrangement."], "nuclei": [{"nucleus": "²H of atom 162", "is": "a hydroxyl's H", "neighbours_(and_how_many_O_each_metal_has)": "nearest O at 1.006 and 1.62 Å; its O has Zn at 2.12 Å (4 O), In at 2.24 Å (6 O), In at 2.26 Å (5 O)", "C_Q_MHz": {"r²SCAN": 0.179, "LAK": 0.176, "HSE06": 0.18}, "η": {"r²SCAN": 0.05, "LAK": 0.06, "HSE06": 0.05}}, {"nucleus": "¹⁷O of atom 84", "is": "a hydroxyl's O", "neighbours_(and_how_many_O_each_metal_has)": "Zn at 2.12 Å (4 O), In at 2.24 Å (6 O), In at 2.26 Å (5 O); H at 1.006 Å", "from_the_defect_Å": 1.01, "in_the_perfect_film": "Zn at 1.96 Å (4 O), In at 2.07 Å (5 O), In at 2.16 Å (5 O), In at 2.37 Å (6 O)", "moved_from_there_Å": 0.98, "in_the_perfect_film_in_r²SCAN": {"C_Q_MHz": 2.7, "η": 0.77}, "C_Q_MHz": {"r²SCAN": -3.77, "LAK": -4.1, "HSE06": -3.81}, "η": {"r²SCAN": 0.74, "LAK": 0.66, "HSE06": 0.78}}, {"nucleus": "¹¹⁵In of atom 16", "is": "a metal with a share of the trapped electrons", "neighbours": "O at 2.10, 2.10 and 2.14 Å; nearest metal Zn at 2.59 Å", "from_the_defect_Å": 3.96, "in_the_perfect_film": "O at 2.03, 2.05, 2.07, 2.13 and 2.57 Å; nearest metal Zn at 2.90 Å", "moved_from_there_Å": 0.41, "s_electrons_gained_in_r²SCAN": 0.2, "in_the_perfect_film_in_r²SCAN": {"C_Q_MHz": -277, "η": 0.42}, "C_Q_MHz": {"r²SCAN": -265, "LAK": -289, "HSE06": -295}, "η": {"r²SCAN": 0.85, "LAK": 0.76, "HSE06": 0.79}}], "other_atoms_within_4_Å": {"columns": "the atom (and its neighbours), its distance from the defect in Å, C_Q in MHz in the perfect film in r²SCAN, the same here in r²SCAN, LAK and HSE06, and η here in r²SCAN", "rows": ["O 126 (In2Zn, was In3Zn) 1.62 2.30 3.51 3.25 3.72 0.32", "Zn 57 (4 O) 2.55 17.7 -13.7 -13.4 -13.9 0.92", "Zn 68 (4 O) 2.55 29.1 21.9 22.3 22.0 0.60", "O 103 (In2GaZn) 2.62 -3.27 -3.36 -3.31 -3.43 0.77", "In 21 (6 O) 2.63 160 147 146 153 0.14", "O 133 (In2Zn2, was In2Zn) 2.73 4.78 -2.80 -2.69 -2.93 0.37", "In 6 (5 O) 2.76 -168 -175 -172 -181 0.40", "In 3 (6 O) 2.82 256 208 207 219 0.57", "O 130 (In2Zn) 2.92 5.70 5.03 4.65 5.30 0.29", "In 1 (5 O) 3.00 224 300 295 312 0.90", "O 113 (InGaZn) 3.11 5.09 5.16 4.88 5.30 0.29", "Ga 31 (4 O) 3.11 10.0 13.3 13.4 13.8 0.93", "O 148 (In3Zn) 3.27 3.44 3.13 2.93 3.29 0.44", "O 112 (In2Zn2) 3.45 1.53 1.69 1.66 -1.68 0.90", "Zn 54 (4 O) 3.61 -20.5 24.3 24.9 24.9 0.43", "O 90 (In2Zn2) 3.61 -2.94 -3.00 -2.93 -3.03 0.54", "O 106 (InZn3) 3.86 2.56 2.59 2.43 2.69 0.81", "O 97 (Ga2Zn, was InGa2Zn) 3.91 3.25 4.15 3.93 4.36 0.77", "In 2 (6 O) 3.95 177 195 193 201 0.48"]}, "run_times": ["r²SCAN ground state, with core levels and field gradients, in VASP, 2 runs (162 to 163 atoms): 546 to 612 s each on 16 vCPUs (AMD EPYC, Intel Xeon).", "LAK ground state, with core levels and field gradients, in VASP (163 atoms): 816 s on 16 vCPUs (Intel Xeon).", "HSE06 ground state, with core levels and field gradients, in VASP (163 atoms): 3,971 s on 16 vCPUs (AMD EPYC)."]}